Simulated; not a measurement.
{"formula": "Sr2TeS", "space_group": "P6_3/mmc", "property": "orbital make-up of the electronic states", "method": {"name": "r²SCAN+rVV10, with Löwdin's projections of the states", "program": "our DFT code", "known_error": "In our tests on 61 crystals, our DFT code and VASP agreed within 0.05 eV on a centre and 1 point on a share nine times in ten, but another choice of orbitals often changes a share by 10 to 60% of itself, and typically moves a centre by 0.1 eV, or by 0.3 for an early metal's d and 0.7 for a metal's p."}, "notes": ["Our DFT code projects the states on free atoms' orbitals, made orthogonal by Löwdin's method, and our own script averages over energy, so counts and shares are approximate.", "A shell's centre is the mean energy of the middle 80% of its filled states, over all its element's atoms, and its marks are the means around their 10% and 90% points. Its count includes its share of the bonds, so a formally empty shell has one too.", "Energies are from the valence-band top, and states are counted down to −17 eV. A shell may have gaps between its marks, so its centre is a mean and needn't be a level. Weight in a distant band can pull a mark far out, and the centre too.", "The shares of the highest filled and the lowest empty state are means over any states that are degenerate with them. Those within 0.3 eV can differ, since a flatter band nearby can outweigh that state.", "The rest of the states lies in shells that aren't named, such as most elements' outer s, or in no orbital, as between the atoms. Most metals' empty p shells aren't projected on, so their neighbours' counts and shares take in part of that weight.", "The empty d shell of Sr is projected on for the shares, and not for the counts.", "The d shell of Sr is wide enough to take in part of the neighbours' states, so its weight in the filled states can be too high.", "These states are calculated without spin–orbit coupling, which would split Te 5p.", "The remaining notes are on the crystal's structure and ground state.", "The gap in r²SCAN+rVV10 is typically 20 to 30% too narrow, by our tests.", "With spin–orbit coupling a gap in r²SCAN+rVV10 is usually too narrow, so it needn't be nearer the real one than the gap without."], "structure": {"cell": {"a": 4.447, "c": 14.952}, "sites": [["Sr", "4f", "1/3", "2/3", 0.6119], ["Te", "2c", "1/3", "2/3", 0.25], ["S", "2a", 0, 0, 0]], "relaxed_in": "r²SCAN+rVV10", "starting_structure": "a calculated one from the Alexandria database"}, "values": {"filled_shells": {"Te 5s": {"electrons_per_atom": 1.8, "centre_eV": -9.75, "lower_mark_eV": -9.9, "upper_mark_eV": -9.7}, "Te 5p": {"electrons_per_atom": 5.4, "centre_eV": -1.31, "lower_mark_eV": -2.4, "upper_mark_eV": -0.5}, "S 3p": {"electrons_per_atom": 5.4, "centre_eV": -2.28, "lower_mark_eV": -2.9, "upper_mark_eV": -1.6}}, "shares_within_0.3_eV_of_the_valence_band_top_percent": {"Te 5p": 80, "Sr 4d": 13, "S 3p": 5, "the rest": 1}, "shares_within_0.3_eV_of_the_conduction_band_bottom_percent": {"Sr 4d": 92, "Te 5p": 2, "S 3p": 1, "the rest": 6}, "shares_of_the_highest_filled_state_percent": {"Te 5p": 82, "S 3p": 10, "Sr 4d": 7, "the rest": 1}, "shares_of_the_lowest_empty_state_percent": {"Sr 4d": 94, "Te 5p": 1, "the rest": 6}}, "ground_state": {"method": "r²SCAN+rVV10", "program": "our DFT code", "energy_above_hull_meV_per_atom": 63, "magnetic_order": "none"}, "run_times": {"this_property": ["Our DFT code, r²SCAN+rVV10 single point with density of states, 2 runs (8 atoms, 147 k-points, 900-point k-mesh for the density of states): 12 to 15 s each on 16 vCPUs (AMD EPYC).", "Of these, the runs added for the analysis of the shells (methods run: r²SCAN+rVV10) used 3.2 vCPU-minutes.", "Of these, the runs added for the analysis of the band edges (methods run: r²SCAN+rVV10) used 4.0 vCPU-minutes.", "A calculation may also rest on runs that weren't added for it."]}}